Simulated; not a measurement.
{"formula": "Sr2VMoO6", "space_group": "Cmme", "property": "band gap", "method": {"name": "HSE06, without phonons or spin–orbit coupling", "program": "our DFT code", "known_error": "In our tests on 44 magnetic insulators of 3d metals, HSE06 missed the measured gap, mostly an edge of absorption, by 0.7 eV on average, and was usually too wide."}, "notes": ["Those differ slightly, which adds to the error of any difference between the runs, and can by itself fail a check.", "Whether the gap is direct is judged in the zone of the magnetic cell, which is twice as large as the crystal's primitive cell and folds its bands.", "An atomic sphere holds only a third to three quarters of a 4d or 5d ion's spin.", "The remaining notes are on the crystal's structure and ground state.", "In r²SCAN+U, our DFT code puts Mo₂O₃, of which our lists have no measured sample, 0.2 eV per Mo below a mixture of Mo and MoO₂, with the metal at its fitted energy. VASP, whose U acts on other orbitals, puts it 0.1 eV above. So the energy of a reaction in which trivalent Mo changes its valence is unsure by a few tenths of an eV per Mo, which can bear on the energy above the hull.", "The gap in r²SCAN+U may be too narrow, but a U on Mo or W can also open a gap in a crystal that is really a metal.", "r²SCAN+U can choose the wrong magnetic order, or give one to a crystal that really has none.", "A U can give moments to a compound with one d electron that really has none, as it does the metal SrVO₃, and VO₂, whose ions really pair.", "With a U, an order of the d orbitals can distort a crystal far more than it really does."], "caution": "Some of these results are doubtful; see the notes after them.", "values": {"band_gap_eV": 0.7, "gap_type": "indirect", "least_direct_gap_eV": 0.91, "sizes_of_the_largest_moments_within_atomic_spheres_μB": {"Mo": 0.9, "V": 0.87}}, "structure": {"cell": {"a": 7.884, "b": 7.928, "c": 7.79}, "sites": [["Sr", "8n", 0.2499, 0.25, 0.2309], ["V", "4c", 0, 0, 0], ["Mo", "4d", 0, 0, 0.5], ["O", "4a", 0.25, 0, 0], ["O", "4b", 0.25, 0, 0.5], ["O", "4g", 0, 0.25, 0.5328], ["O", "4g", 0, 0.25, 0.9793], ["O", "8m", 0, 0.0237, 0.2395]], "relaxed_in": "r²SCAN+U (U = 1 eV on V and 2.7 eV on Mo)", "starting_structure": "a calculated one from the Materials Project"}, "ground_state": {"method": "r²SCAN+U", "program": "our DFT code", "energy_above_hull_meV_per_atom": 19, "band_gap_eV": 0.35, "magnetic_order": "antiferromagnetic"}, "notes_on_the_results": {"notes": ["HSE06 can hold up moments and open a false gap in a compound of a 4d or 5d metal that is really a metal, as many ruthenates and molybdates are.", "The remaining notes are on the crystal's structure and ground state.", "The crystal's relaxation began in space group Pmna with 20 atoms in the primitive cell, and didn't keep that symmetry.", "Another structure of this formula, one built by analogy with a form of Sr₂MnMoO₆, in space group I4/m, lies 12 meV per atom below the crystal.", "The lowest calculated mixture of competing phases rests on the fitted energy of Mo, with which that metal's compounds are usually off by 0.1 eV for each of its atoms, and seldom by over 0.3. Alloys and other metal-rich compounds of Mo are left out in r²SCAN+U, and one of them might lower the mixture."]}, "run_times": {"this_property": ["Our DFT code, HSE06 single point with band energies (40 atoms, 3×3×3 k-mesh, bands at 10 k-points, spin-polarised): 2.6 min on 32 vCPUs (AMD EPYC).", "Our DFT code, PBEsol+U single point, 2 runs (40 atoms, 8 k-points, spin-polarised): 20 to 25 s each on 4 vCPUs (AMD EPYC).", "Our DFT code, PBEsol+U search for the lowest filling of the orbitals (40 atoms, 8 k-points, spin-polarised, light settings): 5.7 min on 4 vCPUs (AMD EPYC).", "Our DFT code, HSE06 single point with band energies (40 atoms, 3×3×3 k-mesh, bands at 10 k-points, spin-polarised): 19 min on 32 vCPUs (AMD EPYC).", "Together these used 12 vCPU-hours."]}}